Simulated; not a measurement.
{"subject": "Diffusion of one Al adatom at a B step (with a triangular microfacet), with Ag in every second site of its edge, of Al(111)", "series": ["Al adatoms at a B step (with a triangular microfacet) of Al(111), with a solute in its edge, in which the solute changes"], "substrate": "The cell has Ag₂Al₉₄ and one adatom, in 11.28 × 13.23 Å at 90°, and is 25.3 Å high. It was cut from the fcc crystal (a = 3.990 Å in r²SCAN+rVV10), with close-packed rows along x, and its lowest 48 atoms are held. The slab is the vicinal (3 3 2) face, whose straight steps have no kinks and lie only five or six rows apart. The added element's arrangement is a chosen model, and wasn't compared with others, such as mixed, clustered or misfitted ones. The clean slab was relaxed in each semilocal method, also from one random shake, which found nothing lower by over 0.02 eV. No other reconstruction was tried, whatever the real face does.", "method": {"r²SCAN+rVV10": "Plane-wave PAW in the DFT code, with a cutoff of 450 eV (the middle of a smooth one), 3 × 3 k-points centred on Γ, Gaussian smearing of 0.15 eV extrapolated to zero, and a dipole correction. Sites and saddles were run without spin, unless a test of each found a lower magnetic state. Each site and saddle is converged to 0.03 eV/Å on DFT's own forces, and each saddle's DFT curvature along its path is negative or nearly zero, unless a doubt says otherwise. Forces had an SCF tolerance of 1e-6 eV an atom, which is looser than the default. Each energy had the default, and the program's search for lower electronic states.", "PBEsol": "Converged in the same way at its own lattice constant (+0.6%), with a cutoff of 420 eV. r²SCAN+rVV10's points didn't give its barriers, so it had a search of its own, from those paths.", "RPBE": "Converged in the same way at its own lattice constant (+1.9%), with a cutoff of 420 eV. r²SCAN+rVV10's points didn't give its barriers, so it had a search of its own, from those paths.", "search": "The learned potential PET-MAD-S v1.6.0, corrected to this case's 47 r²SCAN+rVV10 points, proposed the structures. From 23 unlike places it found 8 sites and traced 10 paths between sites, and 3 exchanges with one surface atom, of which DFT followed the lowest if it came within about 0.6 eV of the hops. Every energy here is DFT's, but which sites a saddle joins, and the stability of each point in other directions, rest on that corrected potential.", "left_out": "The energies have no zero-point or thermal part, and no spin–orbit coupling. The cell is neutral, and the surface has no defects but those named."}, "known_errors": ["Against 5 measured barriers along steps, r²SCAN+rVV10's median error is 35% (0.27 eV), and against 10 measured Ehrlich–Schwoebel barriers it is 0.15 eV (120% of their mean size), with 0.68 eV the worst. PBEsol's are 39% and 136%, and RPBE's 30% and 98%. Always guessing the median measured value would err by 18% and 0.05 eV (44%), so both miss our marks. It was noticed afterwards that one measured descent probably counts from a trap at the step's brink. Counted so, r²SCAN+rVV10's median error falls to 0.10 eV (85%), which still misses. Real steps have kinks, at which descent can be easier. On flat faces, mostly of metals, r²SCAN+rVV10's barriers have a median error of 26% against 87 measurements, which misses our mark of 20%.", "Against 26 measured adsorption energies of metal atoms, nearly all on metals, r²SCAN+rVV10's median error is 26% (0.53 eV; always guessing the measured median gives 15%), and it binds too strongly in 21. That misses our mark of 10%.", "A harder search from other starts, begun on another potential, was made for 7 random cases of this sort (1 slower one had not ended, and may do worse). It changed none of 27 barriers by over 0.03 eV, and 1 more had a value in only one of the searches. Rearranged structures are only met by chance, and it met one over 0.1 eV below the usual search's lowest in none of those cases.", "In 4 random cases at steps, one more layer with a finer k-mesh and more vacuum changed barriers by a mean of 0.02 eV (4% of their mean size) and at most 0.05 eV, and adsorption energies by a mean of 0.01 eV (1% or less of their mean size) and at most 0.01 eV. It changed one case's Ehrlich–Schwoebel barriers by more, from +0.09 to -0.06 eV by a hop, and from -0.07 to -0.16 by exchange. Wider terraces weren't tried. "], "meanings": "An adsorption energy is from the clean slab and the free atom, and is negative where the atom binds. The terrace's hop runs along the step, between the first and second rows behind the edge's own, though here its highest saddle lies between the second and the third in r²SCAN+rVV10. A barrier for descending counts from the lowest site at the brink, or from the terrace's if the brink has none. An Ehrlich–Schwoebel barrier is the descent's saddle less that of the terrace's hop. In an exchange the adatom takes the place of an atom of the edge, and pushes it out to the step's foot. Exchange on the terrace and along the foot isn't covered, though on some (100) faces it is the terrace's easier move. Here the descents count from the brink in r²SCAN+rVV10 and RPBE, but from the terrace in PBEsol, so those barriers aren't like for like.", "doubts": ["Some of these results are doubtful; see the notes after them."], "energies_eV": {"barrier for hopping on the terrace": {"r²SCAN+rVV10": 0.01}, "barrier for hopping along the step's foot": {"r²SCAN+rVV10": 0.38, "PBEsol": 0.397, "RPBE": 0.324}, "barrier for descending by a hop": {"r²SCAN+rVV10": 0.309, "PBEsol": 0.341, "RPBE": 0.308}, "Ehrlich–Schwoebel barrier, by a hop": {"r²SCAN+rVV10": 0.464}, "barrier for descending by exchange": {"r²SCAN+rVV10": 0.13, "PBEsol": 0.267, "RPBE": 0.117}, "Ehrlich–Schwoebel barrier, by exchange": {"r²SCAN+rVV10": 0.284}, "energy at the step's foot, from the terrace": {"RPBE": -0.499}, "adsorption energy at the step's foot": {"r²SCAN+rVV10": -3.369, "PBEsol": -3.48, "RPBE": -2.816}, "adsorption energy in the rearranged structure": {"r²SCAN+rVV10": -3.524}}, "agreement_between_methods": ["The barrier for hopping along the step's foot spans 0.073 eV among these 3 methods, or 20% of their mean size.", "The adsorption energy at the step's foot spans 0.664 eV among these 3 methods, or 21% of their mean size.", "Of descent by a hop and descent by exchange, descent by exchange is lower in r²SCAN+rVV10, PBEsol and RPBE.", "They agree on the sign of each energy that more than one of them gives."], "rates_per_second": {"about": "At 25, 100, 250 and 400 °C, for crossing one copy of that saddle from the site that its barrier counts from, by transition-state theory with no tunnelling or recrossing. Every method takes r²SCAN+rVV10's prefactors, which treat the adatom alone, on a held slab, as a quantum harmonic oscillator. The prefactors haven't been checked against measurements, and an error of 0.1 eV in a barrier changes a rate 49-fold at 25 °C and 5.6-fold at 400 °C.", "hopping on the terrace": {"prefactor": "2.2e12, 2.2e12, 2.2e12, 2.2e12 (from vibrations of 1.9, 5.4 and 6.6 THz at the site, and 4.8 and 6.5 THz across the saddle)", "note": "The barrier is under 3 kT from 25 °C in r²SCAN+rVV10, and from 250 °C in PBEsol and RPBE. The motion is then no longer by separate hops, and the rate is only a scale.", "r²SCAN+rVV10": "1.5e12, 1.6e12, 1.7e12, 1.8e12", "PBEsol": "1.2e10, 3.4e10, 1.1e11, 2.2e11", "RPBE": "1.8e10, 4.6e10, 1.4e11, 2.6e11", "fastest_over_slowest": "1.2e2, 47, 16, 8.5"}, "hopping along the step's foot": {"prefactor": "3.7e12, 3.7e12, 3.7e12, 3.7e12 (from vibrations of 4.0, 6.2 and 6.5 THz at the site, and 5.3 and 8.0 THz across the saddle)", "r²SCAN+rVV10": "1.4e6, 2.8e7, 8.1e8, 5.3e9", "PBEsol": "7.3e5, 1.6e7, 5.6e8, 4.0e9", "RPBE": "1.2e7, 1.6e8, 2.8e9, 1.4e10", "fastest_over_slowest": "17, 9.7, 5, 3.5"}, "descending by a hop": {"prefactor": "2.2e12, 2.2e12, 2.2e12, 2.2e12 (from vibrations of 3.2, 3.7 and 5.9 THz at the site, and 5.4 and 5.9 THz across the saddle)", "r²SCAN+rVV10": "1.3e7, 1.5e8, 2.4e9, 1.1e10", "PBEsol": "3.8e6, 5.5e7, 1.2e9, 6.3e9", "RPBE": "1.4e7, 1.5e8, 2.4e9, 1.1e10", "fastest_over_slowest": "3.6, 2.8, 2.1, 1.8"}, "descending by exchange": {"prefactor": "2.2e12, 2.2e12, 2.2e12, 2.2e12 (assumed to be that for hopping on the terrace, so these rates may be tenfold off or more)", "note": "The barrier is under 3 kT from 250 °C in r²SCAN+rVV10 and RPBE. The motion is then no longer by separate hops, and the rate is only a scale.", "r²SCAN+rVV10": "1.4e10, 3.8e10, 1.2e11, 2.3e11", "PBEsol": "6.7e7, 5.4e8, 5.8e9, 2.2e10", "RPBE": "2.3e10, 5.7e10, 1.6e11, 2.9e11", "fastest_over_slowest": "3.4e2, 1.1e2, 28, 13"}}, "sites_and_saddles_in_r²SCAN+rVV10": {"terrace site": {"nearest_neighbours_A": "2 Al at 2.60, 1 Al at 2.91, 1 Al at 3.04", "distance_beyond_the_edge's_row_A": -4.7, "height_over_the_edge's_row_A": 1.98, "most_displaced_atom_of_the_slab": "Al, by 0.19 Å", "adatom's_Hirshfeld_moment_muB": 0.0, "change_in_the_work_function_eV": 0.07, "atoms_around_the_adatom_A": "Al 0.00 0.00 0.00; Al 1.59 0.29 -2.04; Al -1.58 0.29 -2.04; Al 0.02 2.53 -1.43; Al 0.00 -2.02 -2.27; Al 2.86 2.68 -1.56; Al -2.89 2.68 -1.55"}, "saddle on the terrace": {"energy_over_the_terrace_site_eV": 0.01, "nearest_neighbours_A": "1 Al at 2.62, 1 Al at 2.63, 1 Al at 2.77", "distance_beyond_the_edge's_row_A": -5.23, "height_over_the_edge's_row_A": 2.02, "most_displaced_atom_of_the_slab": "Al, by 0.14 Å", "adatom's_Hirshfeld_moment_muB": 0.0, "change_in_the_work_function_eV": 0.07, "adatom's_rough_share_of_the_motion_along_the_path": 0.74, "atoms_around_the_adatom_A": "Al 0.00 0.00 0.00; Al -1.53 0.83 -1.96; Al 1.55 0.82 -1.95; Al 0.02 -1.56 -2.29; Al 0.03 3.08 -1.42; Al -2.84 -1.58 -2.37; Al 2.86 -1.58 -2.38"}, "site at the brink": {"energy_over_the_terrace_site_eV": 0.164, "nearest_neighbours_A": "1 Al at 2.69, 2 Al at 2.70", "distance_beyond_the_edge's_row_A": -1.57, "height_over_the_edge's_row_A": 2.11, "most_displaced_atom_of_the_slab": "Ag, by 0.07 Å", "adatom's_Hirshfeld_moment_muB": 0.0, "change_in_the_work_function_eV": 0.07, "atoms_around_the_adatom_A": "Al 0.00 0.00 0.00; Al -0.01 1.98 -1.83; Al 1.46 -0.43 -2.23; Al -1.47 -0.43 -2.23; Al -0.01 -2.78 -2.61; Ag 2.86 1.89 -1.89; Ag -2.89 1.89 -1.89"}, "saddle of the descent by a hop": {"energy_over_the_terrace_site_eV": 0.473, "nearest_neighbours_A": "1 Ag at 2.52, 1 Al at 2.63", "distance_beyond_the_edge's_row_A": 0.8, "height_over_the_edge's_row_A": 1.74, "most_displaced_atom_of_the_slab": "Al, by 0.27 Å", "adatom's_Hirshfeld_moment_muB": 0.0, "change_in_the_work_function_eV": -0.02, "adatom's_rough_share_of_the_motion_along_the_path": 0.99, "atoms_around_the_adatom_A": "Al 0.00 0.00 0.00; Ag 1.52 -0.56 -1.93; Al -1.84 -0.45 -1.82; Al -0.19 -2.70 -2.24; Al -0.17 0.86 -3.68; Al 2.71 -2.87 -2.28; Al 4.13 -0.48 -1.87"}, "saddle of the descent by exchange": {"energy_over_the_terrace_site_eV": 0.294, "nearest_neighbours_A": "1 Al at 2.59, 1 Al at 2.66, 1 Al at 2.68, 1 Ag at 3.39", "distance_beyond_the_edge's_row_A": -0.96, "height_over_the_edge's_row_A": 1.75, "most_displaced_atom_of_the_slab": "Al, by 0.75 Å", "adatom's_Hirshfeld_moment_muB": 0.0, "change_in_the_work_function_eV": 0.01, "adatom's_rough_share_of_the_motion_along_the_path": 0.27, "atoms_around_the_adatom_A": "Al 0.00 0.00 0.00; Al -0.07 1.99 -1.65; Al 1.39 -1.14 -1.97; Al -1.47 -1.11 -1.95; Ag 2.71 1.21 -1.63; Ag -2.86 1.23 -1.65; Al -0.05 0.25 -4.05"}, "site at the step's foot": {"nearest_neighbours_A": "1 Al at 2.68, 1 Al at 2.69, 1 Ag at 2.71, 1 Al at 2.75, 1 Al at 2.76", "distance_beyond_the_edge's_row_A": 2.35, "height_over_the_edge's_row_A": -0.19, "most_displaced_atom_of_the_slab": "Al, by 0.27 Å", "adatom's_Hirshfeld_moment_muB": 0.0, "change_in_the_work_function_eV": 0.0, "atoms_around_the_adatom_A": "Al 0.00 0.00 0.00; Al 0.16 -1.04 -2.46; Al -1.31 1.45 -1.85; Ag -1.31 -2.36 -0.26; Al 1.55 1.40 -1.79; Al 1.56 -2.26 -0.25; Al -2.69 -0.95 -2.22; Al 2.98 -0.96 -2.26; Al 0.13 3.83 -1.49"}, "saddle along the step's foot": {"energy_over_the_terrace_site_eV": -0.279, "nearest_neighbours_A": "2 Al at 2.55, 1 Al at 2.89, 1 Al at 2.90", "distance_beyond_the_edge's_row_A": 2.38, "height_over_the_edge's_row_A": -0.1, "most_displaced_atom_of_the_slab": "Al, by 0.18 Å", "adatom's_Hirshfeld_moment_muB": 0.0, "change_in_the_work_function_eV": -0.03, "adatom's_rough_share_of_the_motion_along_the_path": 0.88, "atoms_around_the_adatom_A": "Al 0.00 0.00 0.00; Al 0.00 -2.54 -0.27; Al 0.00 1.51 -2.06; Al -1.41 -1.01 -2.32; Al 1.41 -1.01 -2.32; Al -2.83 1.41 -2.00; Al 2.83 1.41 -2.00; Ag -2.85 -2.45 -0.39; Ag 2.85 -2.45 -0.39"}, "rearranged structure": {"energy_over_the_terrace_site_eV": -0.813, "nearest_neighbours_A": "1 Ag at 2.68, 2 Al at 2.77, 1 Al at 2.78, 1 Al at 2.79, 1 Al at 2.82, 1 Al at 2.91", "distance_beyond_the_edge's_row_A": 0.04, "height_over_the_edge's_row_A": -0.03, "most_displaced_atom_of_the_slab": "Ag, by 2.75 Å, with its neighbours 1 Al at 2.58, 2 Al at 2.68, 2 Al at 2.70 Å", "adatom's_Hirshfeld_moment_muB": 0.0, "change_in_the_work_function_eV": -0.06, "atoms_around_the_adatom_A": "Al 0.00 0.00 0.00; Ag -1.46 2.23 0.18; Al 1.37 -2.37 -0.40; Al -0.03 -1.10 -2.54; Al -1.46 -2.33 -0.40; Al 2.79 -0.03 -0.02; Al 1.39 1.34 -2.05; Al -2.91 -0.01 0.02; Al -1.46 1.26 -2.21; Al 2.77 -1.10 -2.55; Al -2.87 -1.10 -2.54; Al -0.02 3.72 -1.55"}}, "clean_surface": {"work_function_eV": {"r²SCAN+rVV10": 4.22, "PBEsol": 4.19, "RPBE": 4.04}}, "free_atom": {"moment_muB": {"r²SCAN+rVV10": 1.0, "PBEsol": 1.0, "RPBE": 1.0}}, "notes_on_the_results": {"doubts": ["The search met a structure in which the atom has gone beneath the surface, or displaced or reacted with its atoms, and which is 0.15 eV lower in r²SCAN+rVV10, 0.16 eV lower in PBEsol and 0.24 eV lower in RPBE. So any barriers are those of a metastable adatom, and the barrier to that structure, which wasn't calculated, may be lower."]}, "run_times": ["r²SCAN+rVV10 relaxation of a bulk metal in the DFT code (1 atoms): 7 s on 8 vCPUs (AMD EPYC).", "r²SCAN+rVV10 relaxation of a clean slab (96 atoms): 202 s on 16 vCPUs (AMD EPYC).", "search for sites and paths on the learned potential PET-MAD-S v1.6.0 (97 atoms): 397 s on 8 vCPUs (Intel Xeon).", "r²SCAN+rVV10 single points that steer the search in the DFT code, 8 runs (97 atoms): 10 to 20 s each on one H100.", "search for sites and paths on the learned potential PET-MAD-S v1.6.0, corrected to the DFT points so far, 11 runs (97 atoms): 381 to 1,348 s each on 8 vCPUs (AMD EPYC, Intel Xeon).", "r²SCAN+rVV10 points that settle a minimum, and its search for lower states, in the DFT code, 5 runs (97 atoms): 34 to 45 s each on one H100.", "r²SCAN+rVV10 points that settle a saddle, and its search for lower states, in the DFT code, 5 runs (97 atoms): 37 to 41 s each on one H100.", "r²SCAN+rVV10 single point of a clean slab, with the search for lower states, in the DFT code (96 atoms): 26 s on one H100.", "r²SCAN+rVV10 states of a free atom in the DFT code (1 atoms): 222 s on 8 vCPUs (AMD EPYC).", "r²SCAN+rVV10 single points for the adatom's vibrations in the DFT code, 6 runs (97 atoms): 19 to 53 s each on one H100.", "PBEsol relaxation of a bulk metal in the DFT code (1 atoms): 5 s on 8 vCPUs (AMD EPYC).", "PBEsol relaxation of a clean slab, 2 runs (96 atoms): 12 to 18 s each on one H100.", "PBEsol single point of a clean slab, with the search for lower states, in the DFT code (96 atoms): 27 s on one H100.", "PBEsol states of a free atom in the DFT code (1 atoms): 65 s on 8 vCPUs (AMD EPYC).", "PBEsol points that settle a minimum, and its search for lower states, in the DFT code, 5 runs (97 atoms): 21 to 33 s each on one H100.", "PBEsol points that settle a saddle, and its search for lower states, in the DFT code, 7 runs (97 atoms): 26 to 38 s each on one H100.", "PBEsol single points that steer the search in the DFT code, 5 runs (97 atoms): 11 to 21 s each on one H100.", "RPBE relaxation of a bulk metal in the DFT code (1 atoms): 6 s on 8 vCPUs (AMD EPYC).", "RPBE relaxation of a clean slab, 2 runs (96 atoms): 10 to 28 s each on one H100.", "RPBE single point of a clean slab, with the search for lower states, in the DFT code (96 atoms): 20 s on one H100.", "RPBE states of a free atom in the DFT code (1 atoms): 41 s on 8 vCPUs (AMD EPYC).", "RPBE points that settle a minimum, and its search for lower states, in the DFT code, 5 runs (97 atoms): 22 to 44 s each on one H100.", "RPBE points that settle a saddle, and its search for lower states, in the DFT code, 6 runs (97 atoms): 29 to 48 s each on one H100.", "RPBE single points that steer the search in the DFT code, 5 runs (97 atoms): 12 to 14 s each on one H100."]}